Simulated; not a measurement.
{"property": "capture of carriers at a defect's level", "host": "bixbyite In₂O₃", "formula": "In2O3", "space_group": "Ia-3", "defect": "Te on a site of O", "symbol": "Te_O", "level": "(+4/+3)", "series": ["Capture at the levels of Te_O in bixbyite In₂O₃", "Capture at the (+4/+3) level of Te_O in bixbyite In₂O₃, alone and with a neighbouring defect", "Capture at the (+4/+3) level of defects on a site of O in bixbyite In₂O₃", "Capture at the (+4/+3) level of Te on an anion's site, in several hosts"], "method": "Every value is calculated by DFT, and not measured, in our plane-wave PAW DFT code. Each is under its method's name: the screened hybrid HSE06; DD-r²SCAN, which is r²SCAN with a share of 1/ε∞ = 0.232 of unscreened exact exchange; the middle-range hybrid HISS; or plain r²SCAN, whose gap is too narrow. The cell has 160 sites, on r²SCAN's lattice, with one mean-value k-point and smooth cutoffs centred on 510 eV (HSE06 and HISS) and 540 eV (DD-r²SCAN and r²SCAN). Each charge's start came from a search of many sites, shapes and spins in r²SCAN and HSE06. HSE06 relaxed those starts. To find two states that a downhill path joins, one charge's structure is then given the other charge and relaxed. Each method relaxed both states at those spins, and followed each along the line through the minima, with closed shells kept unpolarised. Lower electronic states were searched for at both minima's structures, and not at the other points. The points take a looser SCF tolerance than the default, which moved a test's energy by under 0.2 meV. Where the carrier leaves its orbital on the defect, the difference of the two curves is extended as a straight line. Levels have Kumagai and Oba's correction (Phys. Rev. B 89, 195205), and count from that method's own band edges. The ions beyond the cell are added, as a second vibration that a point charge displaces, to the relaxation energies, Huang–Rhys factors, light, barriers and cross-sections. Cross-sections follow Alkauskas, Yan and Van de Walle (Phys. Rev. B 90, 075202), on each method's anharmonic curves. All take HSE06's electron–phonon coupling with the bands within 26 meV of the edge, uncorrected for the cell's charge, and a point charge's Sommerfeld factor at HSE06's harmonic mean mass. That analysis is by our own code. There is no spin–orbit coupling, dispersion term, vibrational entropy or narrowing of the gap by vibrations.", "lab_check": {"result": "This kind missed most of the marks that were set before it was compared with measurements. Only its levels passed. The figures are HSE06's, mostly for Si, Ge and GaN, and no gate oxide or silicon nitride was checked.", "levels": "Passed in HSE06 and DD-r²SCAN, and missed in the other two. 55 of 57 were found, and missed by 0.13 eV on average (10% of the gap), and by up to 0.67. DD-r²SCAN's missed by 0.13, HISS's by 0.18 and r²SCAN's by 0.28. Differences within a host missed by 0.14 eV, which is 90% of their mean size, though those over 0.2 eV had the right sign in 93% of pairs. The only three in oxides (Ga₂O₃ and ZnO) were all about 0.4 eV too shallow (34 to 71% of their depth). HSE06's gaps of GaN and AlN are 8% too narrow, and the other hybrids' 5 to 16% too wide. Oxides' gaps may be further off.", "relaxation_energies": "Missed. 20 were too large by 0.17 eV on average (53% of the measured mean), as an offset and not a factor, and the other hybrids' were larger still. In GaN about 0.07 eV of that comes from how the measured ones are defined. Changes within a host were good to 28%, and those over 0.1 eV had the right sign in 96% of pairs. Ten phonon energies were 37% too low, largely as they leave out the ions beyond the cell.", "light": "Missed. All 16 energies were too low, by 0.45 eV on average (17%; DD-r²SCAN's missed by 12% and HISS's by 11%) and by up to 1.3 in ZnO, though changes over 0.2 eV within a host all had the right sign. Ten widths in GaN were within 11% on average, but their order was unreliable.", "cross_sections": "Missed badly. 30 of 44 got a value. The 16 that release under three times their relaxation energy were off by a median factor of 10, and by up to 10⁵. The other 14 were off by a median factor of about 6,000, and by up to 10¹⁰ or more, nearly all too low, as were all 7 at attractive centres.", "barriers": "Missed. The cross-sections' own had a value for only 11, which missed by 0.02 eV on average, or as much as their size. Of the 16 classical barriers on the curves, 8 were under 0.1 eV, and the rest were 0.12 to 2.3 eV. So a high barrier or a small cross-section here doesn't show that the real capture is slow."}, "known_error": "A random sample, of 69 levels of 25 defects, was repeated in HSE06 in a cell about twice as large, at one k-point. In gaps over 2 eV the levels moved by 0.3% of the gap on average, the relaxation energies by 1.5% of their mean and the barriers by 5% of theirs. In narrower gaps those were 1.3%, 7% and 27%, the last mostly in a few cases. Cross-sections typically moved under twofold, but at worst by over 10⁵ (in Ge). By the later, fuller set of those repeats, about one in nine distances between the minima, and one in seven Huang–Rhys factors, moved by 10% or more. Searching 26 crossings in all coordinates changed their barriers by about 20% of their mean, and lowered 5 by over 0.1 eV. In a small cell, VASP's HSE06 repeated 172 sums of the two relaxation energies to 0.3% of their mean in the wider gaps, and to 0.5% in the narrower. In one more it ended in another electronic state, and was 55% higher. A barrier that rests on an extended curve is rough. Searching 47 defects again, with three times the random moves, found a state that was over 0.1 eV lower at 5 of their 154 stable charges (3%), all in oxides.", "definitions": "Q is the mass-weighted distance along the straight line from the higher charge's minimum (x = 0) to the lower's (x = 1). A charge's relaxation energy is its energy at the other's structure above its own minimum. Its phonon energy is from the cell's curvature along Q about that minimum, and its Huang–Rhys factor counts the phonons in its relaxation. A barrier on the curves is the least classical energy at which the two states meet, with the carrier at its band's edge. Tunnelling or a crossing off the line can make a real activation energy far lower, and a repulsive centre's field adds to it. Marcus's is (released − λ)²/4λ, for the mean relaxation energy λ, where the two are within twofold. A capture is inverted if it releases more than the final charge's relaxation energy. Light's energies are vertical ones, between the level and that band's edge. They're given where they lie in the gap and both charges keep the carrier on the defect, and don't show that it glows. A width is at half height, for a Gaussian. It takes one vibration along the line for all those in the cell, and so is narrower than they would give wherever soft and stiff ones both take part. A cross-section is for direct capture by many phonons alone, into one final structure, and is the coefficient over √(3kT/m), with the density-of-states mass. It leaves out capture through excited or hydrogen-like states, other vibrations, Auger capture and light, so a real one can be far larger. The carrier is taken to be in its band, though many oxides trap holes by themselves. A host's atom between the sites, with an empty site beside it, has sometimes just swung aside by about 1 Å, with its bonds whole. A small v is a vacancy.", "notes_with_values_in_HSE06_unless_they_name_another_method": ["In this host HSE06 traps a hole with no defect, about 0.12 eV from its band's edge. So a defect binds one only by as much as its level is deeper than that.", "Some of these results are doubtful; see the notes after them."], "band_gap_eV": {"HSE06": 2.6, "DD-r²SCAN": 3.52, "HISS": 3.55, "r²SCAN": 1.67}, "level_above_valence_band_eV": {"HSE06": 2.0, "DD-r²SCAN": 2.45, "HISS": 2.6, "r²SCAN": 1.16}, "distance_between_the_minima_u½Å": {"HSE06": 4.68, "DD-r²SCAN": 4.6, "HISS": 4.77, "r²SCAN": 4.06}, "longest_move_of_an_atom_Å": {"HSE06": 0.31, "DD-r²SCAN": 0.34, "HISS": 0.36, "r²SCAN": 0.29}, "part_of_each_relaxation_energy_from_ions_beyond_the_cell_eV": 0.22, "states": [{"charge": 4, "net_spin_μB": 0, "structure_in_HSE06": "One In lies between the sites, with 6 O at 2.14 to 2.51 Å, 1 Te at 2.75 Å and 1 In at 2.86 Å. One Te lies between the sites, with 2 O at 1.92 Å and 4 In at 2.75 to 3.30 Å. A 6-fold site of In is empty, 1.75 Å from the In and 1.02 Å from the Te. A 4-fold site of O is empty, 3.35 Å from the In and 1.70 Å from the Te. The two empty sites are 2.18 Å apart. Those two atoms are 2.75 Å apart.", "relaxation_energy_eV": {"HSE06": 1.2, "DD-r²SCAN": 1.32, "HISS": 1.41, "r²SCAN": 1.03}, "phonon_energy_meV": {"HSE06": 20, "DD-r²SCAN": 22, "HISS": 22, "r²SCAN": 22}, "Huang_Rhys_factor": {"HSE06": 51.0, "DD-r²SCAN": 53.0, "HISS": 58.0, "r²SCAN": 41.0}}, {"charge": 3, "net_spin_μB": 1, "structure_in_HSE06": "One In lies between the sites, with 4 O at 2.11 to 2.33 Å and 1 Te at 2.74 Å. One Te lies between the sites, with 2 O at 2.03 to 2.13 Å and 4 In at 2.74 to 3.15 Å. A 6-fold site of In is empty, 1.53 Å from the In and 1.22 Å from the Te. A 4-fold site of O is empty, 3.11 Å from the In and 1.81 Å from the Te. The two empty sites are 2.18 Å apart. Those two atoms are 2.74 Å apart.", "relaxation_is_a_rough_one_from_an_extended_curve_in": "HSE06, DD-r²SCAN, HISS and r²SCAN", "relaxation_energy_eV": {"HSE06": 1.13, "DD-r²SCAN": 1.19, "HISS": 1.3, "r²SCAN": 0.92}, "phonon_energy_meV": {"HSE06": 20, "DD-r²SCAN": 22, "HISS": 23, "r²SCAN": 20}, "Huang_Rhys_factor": {"HSE06": 49.0, "DD-r²SCAN": 47.0, "HISS": 51.0, "r²SCAN": 38.0}}], "electron_capture": {"reaction": "Te_O(+4) + e⁻ → Te_O(+3)", "centre": "attractive", "energy_released_eV": {"HSE06": 0.6, "DD-r²SCAN": 1.07, "HISS": 0.95, "r²SCAN": 0.51}, "barrier_rests_on_an_extended_curve_in": "HSE06, DD-r²SCAN, HISS and r²SCAN", "barrier_on_the_curves_eV": {"HSE06": 0.06, "DD-r²SCAN": 0.0, "HISS": 0.03, "r²SCAN": 0.05}, "Marcus's_barrier_eV": {"HSE06": 0.07, "DD-r²SCAN": 0.01, "HISS": 0.03, "r²SCAN": 0.06}, "absorbed_light_that_frees_the_carrier_eV": {"HSE06": 1.8, "DD-r²SCAN": 2.39, "HISS": 2.36, "r²SCAN": 1.54}, "doubts_on_the_cross_section": "A value over 2.0e-13 cm² passes what s-wave scattering allows at 300 K, so it only shows that the capture is very fast.", "direct_multiphonon_cross_section_at_300_K_cm²": {"HSE06": 5.5e-14, "DD-r²SCAN": 6.4e-13, "HISS": 2.6e-13, "r²SCAN": 8.1e-14}, "its_range_among_the_hybrids_in_decades": 1.1, "in_HSE06": {"coupling_eV_per_u½Å": 0.031, "coupling_taken_at": "Te_O(+3)", "Sommerfeld_factor_at_300_K": 29.0, "coefficient_at_300_K_cm³_per_s": 1.4e-06, "cross_section_cm²": {"150 K": 3.5e-14, "450 K": 5.9e-14}, "its_activation_energy_near_300_K_eV": 0.01}}, "hole_capture": {"reaction": "Te_O(+3) + h⁺ → Te_O(+4)", "centre": "repulsive", "energy_released_eV": {"HSE06": 2.0, "DD-r²SCAN": 2.45, "HISS": 2.6, "r²SCAN": 1.16}, "barrier_on_the_curves_eV": {"r²SCAN": 0.0}, "Marcus's_barrier_eV": {"HSE06": 0.15, "DD-r²SCAN": 0.28, "HISS": 0.29, "r²SCAN": 0.01}, "emitted_light_eV": {"HSE06": 0.8, "DD-r²SCAN": 1.13, "HISS": 1.19, "r²SCAN": 0.13}, "its_width_at_0_K_eV": {"HSE06": 0.42, "DD-r²SCAN": 0.44, "HISS": 0.45}, "doubts_on_the_cross_section": "The coupling along the line is very weak, as it is where symmetry forbids it, so other vibrations, or a band just past the edge, may carry the capture. A point charge overstates the repulsion of so heavy or weakly screened a carrier.", "direct_multiphonon_cross_section_at_300_K_cm²": {"HSE06": "under 1e-24", "DD-r²SCAN": "under 1e-24", "HISS": "under 1e-24"}, "in_HSE06": {"coupling_eV_per_u½Å": 0.0029, "coupling_taken_at": "Te_O(+3)", "Sommerfeld_factor_at_300_K": 6.1e-14}}, "agreement_between_methods": {"the_level_lies": {"in the gap's upper half": "HSE06, DD-r²SCAN, HISS and r²SCAN"}, "the_lower_barrier_on_the_curves_is": {"the electron's": "HSE06, DD-r²SCAN and HISS", "neither, within 0.05 eV or both too high": "r²SCAN"}, "the_electron's_capture_is": {"not inverted": "HSE06, DD-r²SCAN, HISS and r²SCAN"}, "the_hole's_capture_is": {"inverted": "HSE06, DD-r²SCAN, HISS and r²SCAN"}, "range_of_λ_among_the_hybrids_as_percent_of_its_mean": 15}, "atoms_in_HSE06": {"orbital_that_takes_the_carrier": "By Löwdin's projections at x = 0.75 and one k-point, which can make like atoms differ, it has 36% on Te1 (mostly p), 15% on O2 (mostly p) and 10% on O1 (mostly p), and 4% on the half of the atoms that is furthest from the defect.", "bonds_and_near_distances_that_change_most_Å_from_+4_to_+3": ["In1–O7 2.428 → 2.745", "In1–O8 2.513 → 2.810", "In6–O1 2.521 → 2.245", "In4–Te1 3.300 → 3.076", "O2–Te1 1.925 → 2.135", "O2–In5 2.427 → 2.224"], "columns": "atom | place at x = 0, in Å from the defect's middle | move to x = 1, in Å | moments at x = 0 and 1, in μB | Bader charges likewise", "nearest_atoms": ["In1 | -1.24 -1.25 -0.65 | 0.15 0.17 0.04 | 0.00 0.01 | 1.82 1.78", "Te1 | 0.37 0.43 0.81 | 0.04 0.12 0.19 | 0.00 0.35 | 1.25 0.73", "O1 | -1.10 1.15 1.80 | -0.20 0.22 -0.08 | 0.00 0.12 | -1.24 -1.24", "O2 | 1.05 -1.04 1.85 | 0.12 -0.21 -0.01 | 0.00 0.18 | -1.24 -1.23", "O3 | -1.77 -1.70 1.38 | 0.01 0.04 -0.07 | 0.00 0.01 | -1.29 -1.29", "O4 | 0.81 -1.79 -1.10 | 0.00 -0.03 0.01 | 0.00 0.00 | -1.30 -1.30", "O5 | -1.77 0.81 -1.13 | -0.03 0.03 -0.04 | 0.00 0.01 | -1.30 -1.30", "In2 | 2.33 2.73 0.52 | 0.00 0.00 -0.03 | 0.00 0.05 | 1.88 1.85", "O6 | -1.56 -1.25 -2.95 | 0.02 0.00 0.06 | 0.00 0.00 | -1.32 -1.32", "In3 | -0.42 2.34 -1.90 | 0.02 0.00 0.04 | 0.00 0.03 | 1.92 1.91", "O7 | -1.25 -3.67 -0.90 | 0.00 -0.13 -0.03 | 0.00 0.00 | -1.32 -1.32", "O8 | -3.74 -1.56 -0.59 | -0.12 -0.03 0.00 | 0.00 0.00 | -1.32 -1.32", "O9 | 1.06 3.58 -0.98 | 0.01 0.07 -0.01 | 0.00 0.03 | -1.29 -1.29", "O10 | 0.73 1.04 -3.08 | 0.00 0.01 0.00 | 0.00 0.01 | -1.30 -1.30", "In4 | -0.25 2.35 3.42 | -0.02 0.01 -0.02 | 0.00 0.01 | 1.98 1.97", "In5 | 2.32 -2.49 0.37 | 0.01 -0.01 0.04 | 0.00 0.01 | 1.98 1.99", "In6 | -2.95 1.99 0.30 | 0.00 0.01 0.02 | 0.00 0.01 | 1.98 1.99"]}, "curves_in_HSE06": {"columns": "x | Q in u½Å | the cell's energy in eV above its own minimum, of Te_O(+4) | of Te_O(+3). Brackets mark a point that the curve leaves out, as one charge's electrons are changing their state there or before it, and a dash one that wasn't obtained.", "points": ["-1.40 | -6.53 | 2.640 | (2.897)", "-1.06 | -4.96 | 1.427 | (1.684)", "-0.72 | -3.36 | 0.619 | (0.876)", "-0.37 | -1.71 | 0.153 | (0.403)", "0.00 | 0.00 | 0.000 | (0.228)", "0.25 | 1.17 | 0.066 | (0.236)", "0.50 | 2.34 | 0.256 | (0.188)", "0.75 | 3.51 | 0.562 | 0.058", "1.00 | 4.68 | 0.974 | 0.000", "1.40 | 6.55 | 1.840 | 0.182", "1.72 | 8.03 | 2.705 | 0.617", "2.06 | 9.63 | 3.846 | 1.418", "2.40 | 11.24 | (5.276) | 2.625"]}, "host_crystal": {"primitive_cell_Å": ["5.0785 5.0785 5.0785", "5.0785 -5.0785 -5.0785", "-5.0785 5.0785 -5.0785"], "supercell_matrix": [[-1, 1, 0], [-1, -1, -2], [-1, -2, -1]], "nearest_image_Å": 14.4, "means_over_directions_in_r²SCAN": {"optical_permittivity": 4.31, "static_permittivity": 10.5, "mean_longitudinal_optical_phonon_meV": 70}, "masses_of_one_band_and_valley_in_HSE06": {"electron": {"density_of_states": 0.22, "harmonic_mean": 0.22}, "hole": {"density_of_states": 5.0, "harmonic_mean": 4.4}}}, "notes_on_the_results": {"notes_with_values_in_HSE06_unless_they_name_another_method": ["In Te_O(+4), Te has left its site.", "In Te_O(+3), Te has left its site.", "Te_O(+3) is never the lowest charge (a negative U), by at least 0.46 eV: +4 and +2 are equal at 1.54 eV from the valence band's edge.", "When the lowest Te_O(+4) was given an electron, a carrier stayed spread over the cell as it relaxed."]}, "run_times": ["HSE06 relaxation and search for lower electronic states in our DFT code, 4 runs (160 atoms): 24 to 33 s each on one H100.", "HSE06 in our DFT code: both charges' relaxations, the points of both curves, and the searches for lower electronic states (160 atoms): 205 s on one H100.", "HSE06 relaxation of the perfect supercell, and band edges in the primitive cell, in our DFT code (160 atoms): 18 s on one H200.", "HSE06 electron–phonon couplings with the band edges in our DFT code (160 atoms): 163 s on one H100.", "DD-r²SCAN in our DFT code: both charges' relaxations, the points of both curves, and the searches for lower electronic states (160 atoms): 278 s on one H100.", "DD-r²SCAN relaxation of the perfect supercell, and band edges in the primitive cell, in our DFT code (160 atoms): 17 s on one H100.", "HISS in our DFT code: both charges' relaxations, the points of both curves, and the searches for lower electronic states (160 atoms): 257 s on one H100.", "HISS relaxation of the perfect supercell, and band edges in the primitive cell, in our DFT code (160 atoms): 38 s on one H200.", "r²SCAN in our DFT code: both charges' relaxations, the points of both curves, and the searches for lower electronic states (160 atoms): 1,096 s on 32 vCPUs (AMD EPYC 9755).", "r²SCAN relaxation of the perfect supercell, and band edges in the primitive cell, in our DFT code (160 atoms): 28 s on 32 vCPUs (AMD EPYC)."]}